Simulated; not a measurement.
{"title": "Selective deposition: the packing of a layer of APTES [(3-aminopropyl)triethoxysilane] on methylated amorphous SiO₂ (a model of SiOCH), with 2.8 Si–CH₃ and 1.4 OH per nm²", "series": [{"series": "Selective deposition: a layer of APTES [(3-aminopropyl)triethoxysilane] on each surface", "what_changes": "the surface"}, {"series": "Selective deposition: a layer of each inhibitor on methylated amorphous SiO₂ (a model of SiOCH), with 2.8 Si–CH₃ and 1.4 OH per nm²", "what_changes": "the inhibitor"}], "layer": "a layer of SiC₇H₁₈NO₂ from APTES, held by Si–O bonds, in place of some of the face's H", "equation": "APTES + H* → SiC₇H₁₈NO₂* + C₂H₆O", "notation": "A star marks what is bound to the surface.", "method": {"slab": "The slab was cut from a glass that the learned potential PET-MAD-S 1.6 quenched from the melt, and that r²SCAN+rVV10 relaxed to zero stress. Its lower part is held, and the cut bonds there are capped with H or OH. That potential chose which silanols to condense, and CH₃ then took the place of four of the six OH that were left. One OH lies in the open, and the other is sheltered, on a Si that also bears a CH₃. r²SCAN+rVV10 relaxed that, and found none of a learned potential's annealed forms lower. For this record DFT relaxed all but the 34 held atoms of the slab's 109 (Si₂₉C₄H₂₀O₅₆), in a periodic cell of 12.05 by 12.04 Å at 91° (1.45 nm²) that is 30 Å high.", "dft": "Plane-wave PAW DFT, with a cutoff of 540 eV (around which the plane waves fade out), the Γ point alone, Gaussian smearing of 0.01 eV and a dipole correction. Each gas is one molecule in a box, at the same cutoff. Structures were converged on r²SCAN+rVV10's own forces, nearly always to 0.04 eV/Å, and to 0.1 unless a doubt says otherwise, by our optimiser, in which a learned potential only chooses the next point. Each energy is then a single point with a search for lower electronic states, magnetic ones included. The values in HSE06-D3(BJ), optB88-vdW, rev-vdW-DF2 and ωB97M-V are such single points on r²SCAN+rVV10's structures, and not those methods' own minima or saddles.", "form": "Its form is the product of a first reaction on the clean face: exchange of its OEt with the face's O–H. Our rule on r²SCAN+rVV10's rates picked it as the likeliest to last, of the forms that were calculated.", "search": "Molecules were added one at a time, from 187 starts in all, which the potential PET-MAD (PET-MAD-S 1.6, learned from r²SCAN without spin), with D3(BJ) added, relaxed and ranked. In that search each took the lowest site that was left, and the earlier ones kept theirs, though DFT may have preferred other sites at each coverage. The best were also annealed from 450 K with a second learned potential. At each listed coverage DFT took a few steps from the best few of each search, and relaxed the lowest. A lower packing may exist.", "lower_forms": "In r²SCAN+rVV10, a start from the face's shape under a tert-butyl inhibitor found the cell with 2 molecules 0.30 eV lower. DFT relaxed each such form, in which molecules or protons have moved, and perhaps some of the face's own atoms and bonds. The energies below are the lowest forms', but the structures, their other properties and the run times are the first search's."}, "known_errors": ["This method's transition states missed our check against measurements: r²SCAN+rVV10 put 18 of 19, mostly of small molecules on silicon and metals, lower against the gas than experiments do, and was off by 0.38 eV on average (76% of their mean size, or 3.7 decades in a rate at 250 °C), and rev-vdW-DF2 by 0.30 eV (59%). A second check judged r²SCAN+rVV10's mean errors by pass marks that we fixed beforehand. Its measurements are mostly of small molecules, and its desorptions mostly of weakly bound ones, near 200 K. The 55 free-energy barriers to desorption from metals were 22% off, mostly too high, which passes, but is no better than guessing one value for all (rev-vdW-DF2 was 30% off, mostly too low, and misses). Without Au and Ag r²SCAN+rVV10's error is 32%, which would miss. The 31 on bare oxides and graphite were 18% off, which passes (rev-vdW-DF2 was 29% off, and misses). The 20 prefactors of desorption were 1.5 decades off, mostly too high, which only just passes, but is no better than guessing one value for all. The 16 free-energy barriers to a first reaction on metals were 26% off, mostly too low, which misses (rev-vdW-DF2 was 26% off, mostly too low, and misses). The 14 free-energy barriers to a layer's decomposition on metals were 51% off, mostly too high, which misses, and is no better than guessing one value for all (rev-vdW-DF2 was 50% off, and misses). The worst was four times too high, in a perfect layer that left its fragments no free site, and 3 more layers gave no value. The 10 chances that a precursor reacts at a collision were 4.2 decades off, too high in 8, which misses, and is no better than guessing one value for all (rev-vdW-DF2 was 4.0 decades off, too high in 8, and misses). About half of those references are our estimates from the dose that saturates a face, whereas the calculation is for its best site. The 12 chances that H₂ or CH₄ reacts at a collision with a metal were 1.6 decades off, too high in 12, which passes (rev-vdW-DF2 was 1.0 decades off, too high in 10, and passes). The 43 full layers' densities were 27% off, which misses. On metals the outcome was right for 42 of 43 molecules that react on heating, and 18 of 27 that leave whole, which misses. Another 5 of its slowest cases hadn't ended. No rate was checked for a precursor of Mo, Ru or Hf, on a native oxide, or for any precursor on a layer.", "Of 30 random early layers that were searched again, twice as hard and from another seed, 28 (nine on conductors) were compared in r²SCAN+rVV10, as the other two had since been given another form. The full layer's count changed in 10 (36%), by one molecule in seven and by two in three, so its density is rough. At the same coverage the mean energy of adding moved by 0.05 eV on average (4% of its mean size), either way. The first molecule's moved by over 0.1 eV in five, and by 0.69 eV (32%) at most.", "This is one patch of 1.5 nm² of one glass, whose sites differ from each other and from other patches'. It has strained small rings, and hollows about 5 Å deep. Its methyls are all on top, where a real low-k film also has them inside, and often pores.", "Every molecule takes one form, that of the first on the clean face, and counts only if it lies about as close to the face as that. Later reactions, such as further bonds to the face or cross-links, are left out, as are the barriers to adding each molecule. The cell holds a whole number of molecules, so the density comes in steps of 0.69 per nm². A real layer has disorder and gaps that so small a cell can't show.", "Energies are electronic ones, extrapolated to no smearing, with no zero-point, thermal or entropy terms and no spin–orbit coupling. They hold for this slab and coverage, and the slab's size wasn't varied for this case.", "These are calculated steps on ideal slabs, and no forecast of whether or where a film grows, even where the methods agree. A rule that we built on such steps called 22 of 50 published cases of selective deposition rightly (44%), where always saying “no selectivity” gets 25.", "The SiOCH slab may not be in its lowest form. "], "doubts": ["Some of these results are doubtful; see the notes after them."], "coverages": {"about": "An energy of adding is the equation's, for each molecule that was added since the row before, and is negative where that is favourable. Heights are those of each molecule's top atom above the clean face's four highest heavy atoms. The hidden share and the widest opening (a circle's diameter) are of the molecules' van der Waals spheres, seen from straight above. The spacing is the mean distance to the nearest molecule's foot. Charges are Bader's, for each molecule's largest fragment. All but the energies are r²SCAN+rVV10's.", "in_order": [{"molecules": 0, "per_nm2": 0.0, "protons_on_the_face": {"O–H": 2}, "dipole_e_Å": -0.13, "levels_from_the_vacuum_eV": {"highest_filled": -7.73, "lowest_empty": -1.43}}, {"molecules": 1, "per_nm2": 0.7, "is": "the full layer", "bonds_to_the_face": {"Si–O": {"for_each_molecule": 1.0, "mean_Å": 1.64}}, "hydrogen_bonds": {"its N–H to the face's O": {"for_each_molecule": 1.0, "mean_Å": 2.29}}, "heights_Å": [4.3], "spacing_Å": 12.0, "hidden_share": 0.44, "widest_opening_Å": 6.5, "charge_e": 0.86, "protons_on_the_face": {"O–H": 1}, "dipole_e_Å": -0.32, "levels_from_the_vacuum_eV": {"highest_filled": -5.77, "lowest_empty": -1.63}}, {"molecules": 2, "per_nm2": 1.4, "is": "one more than the full layer", "bonds_to_the_face": {"Si–O": {"for_each_molecule": 1.0, "mean_Å": 1.64}}, "heights_Å": [4.8, 5.0], "spacing_Å": 6.1, "hidden_share": 0.77, "widest_opening_Å": 3.5, "charge_e": 0.85, "dipole_e_Å": 0.23, "levels_from_the_vacuum_eV": {"highest_filled": -5.08, "lowest_empty": -0.99}}]}, "full_layer": {"criterion": "By our own criterion the layer is full once further molecules would each gain over 0.6 eV less than the first, on average. That includes 0.1 eV, as its first molecule lies deeper than in the separate calculation on the clean face. The rest is the least limit that we use.", "molecules": 1, "per_nm2": 0.7, "count_by_each_method_among_the_listed_coverages": {"r²SCAN+rVV10": 1, "rev-vdW-DF2": 1, "optB88-vdW": 1, "HSE06-D3(BJ)": 1, "ωB97M-V": 1}}, "values": [{"quantity": "the energy of adding the first molecule", "eV": {"r²SCAN+rVV10": -0.94, "rev-vdW-DF2": -0.88, "optB88-vdW": -1.16, "HSE06-D3(BJ)": -1.1, "ωB97M-V": -1.01}, "agreement": "The slab's 5 methods with dispersion agree on the sign, and span 0.28 eV, or 30% of r²SCAN+rVV10's value."}], "structure": {"about": "The full layer as r²SCAN+rVV10 relaxed it, in Å, without the hydrogens on carbon. The vacuum lies along +z.", "cell_in_the_plane": [[12.05, 0.0], [-0.18, 12.04]], "molecules": ["N 9.38 -4.18 17.89; C 10.56 -3.35 18.15; C 10.54 -1.96 17.52; C 11.85 -1.20 17.75; Si 11.81 0.59 17.32; O 10.80 1.33 18.36; C 10.56 2.74 18.31; C 9.62 3.13 19.42; O 13.27 1.31 17.42; C 14.32 1.05 16.49; C 14.59 2.27 15.64; H 9.23 -4.24 16.89; H 8.56 -3.74 18.28"], "atoms_of_the_face_that_they_are_bonded_to": "O 11.28 0.82 15.78"}, "notes_on_the_results": {"doubts": ["By r²SCAN+rVV10 this form wouldn't be taken up in 100 s at 100 Pa and then stay for a second, between 100 and 300 °C, so the layer may not form.", "The layer that we call full hides 44% of the face, not counting the face's own groups, and has an opening 6.5 Å wide. Molecules in another form might fill that."]}, "run_times": ["search for a layer's packing with the learned potential PET-MAD and D3(BJ), 2 runs (138 to 167 atoms): 448 to 650 s each on 32 vCPUs (Intel Xeon).", "r²SCAN+rVV10 relaxation, with the learned potential PET-MAD choosing the steps, 2 runs (109 atoms): 17 to 69 s each on 16 vCPUs (AMD EPYC).", "r²SCAN+rVV10 single point, with a search for lower electronic states, 4 runs (109 to 165 atoms): 44 to 232 s each on 16 vCPUs (AMD EPYC, Intel Xeon).", "anneals by molecular dynamics, and relaxations with a learned potential, and not DFT, 2 runs (137 to 165 atoms): 130 to 172 s each on one shared H100.", "r²SCAN+rVV10 start of a relaxation, with the learned potential PET-MAD choosing the steps, 10 runs (137 to 165 atoms): 40 to 203 s each on 16 vCPUs (AMD EPYC, Intel Xeon).", "r²SCAN+rVV10 relaxation of a molecule in the DFT code, with the learned potential PET-MAD choosing the steps (37 atoms): 55 s on 16 vCPUs (AMD EPYC).", "r²SCAN+rVV10 single point of a molecule in the DFT code, with a search for lower electronic states (37 atoms): 52 s on 16 vCPUs (AMD EPYC).", "r²SCAN+rVV10 relaxation of a molecule in the DFT code, with the learned potential PET-MAD choosing the steps (9 atoms): 26 s on 8 vCPUs (AMD EPYC).", "r²SCAN+rVV10 single point of a molecule in the DFT code, with a search for lower electronic states (9 atoms): 28 s on 8 vCPUs (AMD EPYC).", "rev-vdW-DF2 single point, with a search for lower electronic states, 4 runs (109 to 165 atoms): 33 to 112 s each on 16 vCPUs (AMD EPYC, Intel Xeon).", "optB88-vdW single point, with a search for lower electronic states, 4 runs (109 to 165 atoms): 44 to 53 s each on 16 vCPUs (AMD EPYC).", "HSE06-D3(BJ) single point, with a search for lower electronic states (109 atoms): 12 s on one H200.", "ωB97M-V single point, with a search for lower electronic states (109 atoms): 24 s on one H200.", "HSE06-D3(BJ) single point, with a search for lower electronic states, 3 runs (109 to 165 atoms): 229 to 467 s each on 16 vCPUs (AMD EPYC, Intel Xeon).", "ωB97M-V single point, with a search for lower electronic states, 3 runs (109 to 165 atoms): 663 to 3,109 s each on 16 vCPUs (AMD EPYC, Intel Xeon).", "rev-vdW-DF2 single point of a molecule in the DFT code, with a search for lower electronic states (37 atoms): 38 s on 16 vCPUs (AMD EPYC).", "optB88-vdW single point of a molecule in the DFT code, with a search for lower electronic states (37 atoms): 37 s on 16 vCPUs (AMD EPYC).", "HSE06-D3(BJ) single point of a molecule in the DFT code, with a search for lower electronic states (37 atoms): 11 s on one H100.", "ωB97M-V single point of a molecule in the DFT code, with a search for lower electronic states (37 atoms): 20 s on one H100.", "rev-vdW-DF2 single point of a molecule in the DFT code, with a search for lower electronic states (9 atoms): 19 s on 8 vCPUs (AMD EPYC).", "optB88-vdW single point of a molecule in the DFT code, with a search for lower electronic states (9 atoms): 19 s on 8 vCPUs (AMD EPYC).", "HSE06-D3(BJ) single point of a molecule in the DFT code, with a search for lower electronic states (9 atoms): 22 s on 8 vCPUs (AMD EPYC).", "ωB97M-V single point of a molecule in the DFT code, with a search for lower electronic states (9 atoms): 53 s on 8 vCPUs (AMD EPYC)."]}